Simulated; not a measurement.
{"formula": "HgAlSe2", "space_group": "I4/mcm", "property": "relaxed structure and formation energy", "method": {"name": "r²SCAN+rVV10", "program": "dft"}, "notes": ["A learned potential took the relaxation's first steps, and DFT finished it. No distortion of lower symmetry was looked for, except any that an order of spins or orbitals brings, so the crystal may be unstable against one.", "The values with spin–orbit coupling rest on a further run, with no atom moved. All the others leave it out.", "The hull is built from a list of measured and predicted phases of these elements, in the same method. Most of those were relaxed by a learned potential and then loosely by DFT, which in a few left the potential's cell as it was.", "The states at the Fermi level are averaged over about 0.1 eV.", "The formation energy is relative to solid Hg, fcc Al and trigonal Se.", "Our list of phases has no other structure of this formula, so none was compared."], "values": {"formation_energy_eV_per_atom": -0.623, "energy_above_hull_meV_per_atom": 89, "cohesive_energy_eV_per_atom": 3.1, "band_gap_eV": 0.0, "states_at_fermi_level_per_eV_per_atom": 0.29, "unenhanced_sommerfeld_coefficient_mJ_per_K2_per_mol_of_atoms": 0.68, "density_g_per_cm3": 6.52, "volume_Å3_per_atom": 24.54, "magnetic_order": "none", "formation_energy_with_spin_orbit_eV_per_atom": -0.614, "band_gap_with_spin_orbit_eV": 0.0, "states_at_fermi_level_with_spin_orbit_per_eV_per_atom": 0.3, "dimensions_of_bonding": 3, "is_polar": false, "nearest_neighbours_Å": {"Al–Se": 2.4, "Hg–Se": 3.01}, "neighbours": {"Hg": "4 Se at 3.01 Å and 2 Hg at 3.03 Å", "Al": "4 Se at 2.40 Å [AlSe₄ tetrahedron, angles 102 to 114°]", "Se": "2 Al at 2.40 Å (78° apart) and 2 Hg at 3.01 Å"}, "shortest_distances_of_other_pairs_Å": {"Al–Al": 3.03}, "lowest_mixture_of_other_formulas": [{"formula": "HgAl2Se4", "space_group": "I-4", "share_of_atoms": 0.875, "formation_energy_eV_per_atom": -0.813, "structure_is_from": "the Materials Project"}, {"formula": "Hg", "share_of_atoms": 0.125}], "energy_above_that_mixture_meV_per_atom": 89}, "structure": {"cell": {"a": 8.045, "c": 6.068}, "sites": [["Hg", "4c", 0, 0, 0], ["Al", "4b", 0, 0.5, 0.25], ["Se", "8h", 0.1632, 0.6632, 0]], "relaxed_in": "r²SCAN+rVV10", "before_relaxation": {"source": "a calculated one from the Alexandria database", "space_group": "I4/mcm", "cell": {"a": 8.198, "c": 6.194}, "sites": [["Hg", "4c", 0, 0, 0], ["Al", "4b", 0, 0.5, 0.25], ["Se", "8h", 0.161, 0.661, 0]]}}, "notes_on_the_results": {"notes": ["Through its 4 Se, Hg shares corners with 4 Hg (Hg–Se–Hg 142°) and 8 Al. Through its 4 Se, Al shares edges with 2 Al, and corners with 8 Hg.", "No lower state came from starting with parallel spins.", "It has no gap, as the valence and conduction bands overlap, by at least 0.65 eV.", "With spin–orbit coupling it has no gap, as the valence and conduction bands overlap by at least 0.65 eV. Without it there is none, as they overlap by at least 0.65 eV. The two overlaps come from different k-points, so a change in them needn't all be the coupling's."], "on_the_method": {"known_error": "On compounds with a large volume per atom in our tests, it missed measured formation enthalpies by 0.06 eV per atom and volumes by 1.7% on average. Its competing phases and elements may have used any of our builds. Put on one zero, their energies agreed within 0.13 meV per atom in nine of ten, but about one magnetic run in fifty ended in another state."}}, "run_times": {"relaxation_and_ground_state": ["The learned potential PET-MAD, first guess at the structure, which DFT may not use (8 atoms): 19 s on 4 vCPUs (AMD EPYC).", "r²SCAN+rVV10 single point, 4 runs (8 atoms): from 12 s (45 k-points, spin-polarised) to 19 s (192 k-points, spin-polarised, light settings) on 4 vCPUs (Intel Xeon), summing to 61 s.", "r²SCAN+rVV10 relaxation, 2 runs (8 atoms): 14 s (8×8×8 k-mesh, 5 steps) and 28 s (192 k-points, 6 steps) on 16 vCPUs (Intel Xeon).", "r²SCAN+rVV10 single point with band energies, 2 runs (8 atoms, 256 k-points): 7 s (bands at 146 k-points) and 21 s (bands at 352 k-points) on 16 vCPUs (Intel Xeon).", "r²SCAN+rVV10 single point with band energies, 2 runs (8 atoms, 256 k-points): 15 s (bands at 7 k-points) and 20 s (bands at 38 k-points) on 4 vCPUs (Intel Xeon).", "r²SCAN+rVV10 single point with density of states (8 atoms, 5×5×5 k-mesh, 10×10×10 k-mesh for the density of states): 6 s on 16 vCPUs (Intel Xeon).", "r²SCAN+rVV10+SOC single point with density of states (8 atoms, 5×5×5 k-mesh, 10×10×10 k-mesh for the density of states): 17 s on 16 vCPUs (Intel Xeon).", "r²SCAN+rVV10+SOC single point with band energies (8 atoms, 5×5×5 k-mesh, bands at 11 k-points): 7 s on 16 vCPUs (Intel Xeon).", "Together these used 34 vCPU-minutes."]}}